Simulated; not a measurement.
{"formula": "AgGaSn", "space_group": "Cm", "property": "band gap", "method": {"name": "HSE06, without phonons or spin–orbit coupling", "program": "dft", "known_error": "In our tests HSE06 closed several narrow gaps, of up to 0.3 eV, and an optical one of 0.75 eV. A zero can also be false where the real crystal has a lower symmetry."}, "notes": ["The remaining notes are on the crystal's structure and ground state.", "r²SCAN puts grey tin, the reference for Sn, about 0.1 eV per atom too far below white tin, the metal (against the real difference in Mehl et al., arXiv:2010.07168). So a metal's formation energy can be about 0.1 eV too high for each Sn atom, as our fit to measured intermetallics also finds, with a wide scatter. That changes its energy above the hull only where elemental Sn is a competing phase."], "structure": {"cell": {"a": 12.979, "b": 3.325, "c": 5.712, "beta": 92.29}, "sites": [["Ag", "2a", 0, 0, 0], ["Ag", "2a", 0.3611, 0, 0.2691], ["Ga", "2a", 0.3628, 0, 0.7711], ["Ga", "2a", 0.7253, 0, 0.5357], ["Sn", "2a", 0.0327, 0, 0.5036], ["Sn", "2a", 0.6876, 0, 0.0345]], "relaxed_in": "r²SCAN", "starting_structure": "a calculated one from the Alexandria database"}, "values": {"band_gap_eV": 0.0, "band_gap_with_spin_orbit_eV": null}, "ground_state": {"method": "r²SCAN", "program": "dft", "energy_above_hull_meV_per_atom": 112, "band_gap_eV": 0.0, "band_gap_with_spin_orbit_eV": 0.0, "magnetic_order": "none"}, "notes_on_the_results": {"notes": ["HSE06 with spin–orbit coupling wasn't run, since so plain a metal would have no gap with it either."]}, "run_times": {"this_property": ["HSE06 single point with band energies (6 atoms, 128 k-points, bands at 9 k-points): 26 s on 16 vCPUs (AMD EPYC)."]}}